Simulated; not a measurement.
{"formula": "Fe5O7", "space_group": "Cm", "property": "refractive index and optical absorption", "method": {"name": "r²SCAN+U by independent particles, moved to HSE06's gap, without excitons, local fields, phonons or spin–orbit coupling", "program": "dft", "known_error": "We have no test on magnets, and in our tests on 54 other crystals with direct gaps over 1.2 eV, it missed the refractive index measured below the gap by 3% on average."}, "notes": ["In a magnet one shift for all transitions is crude, and those within an ion's own shell, which colour many such crystals, are missing.", "HSE06 can hold up moments and open a false gap in a compound that is really a metal, as many with one d electron or a mixed valence are.", "The onsets share the error of HSE06's gap. In our tests on 44 magnetic insulators of 3d metals, HSE06 missed the measured gap, mostly an edge of absorption, by 0.7 eV on average, and was usually too wide.", "Coordinates of k are in the reciprocal axes of the conventional cell.", "The remaining notes are on the crystal's structure and ground state.", "In our tests on oxides, the gap in r²SCAN with a U missed measured ones by 0.5 eV on average, and was about as often too wide as too narrow.", "r²SCAN+U can choose the wrong magnetic order, or give one to a crystal that really has none.", "With a U, an order of the d orbitals can distort a crystal far more than it really does."], "caution": "Some of these results are doubtful; see the notes after them.", "values": {"refractive_index_at_long_wavelengths": 2.56, "electronic_permittivity": 6.57, "refractive_index_at_589_nm": 2.45, "refractive_index_at_589_nm_by_polarisation": {"at 29° from a": 1.83, "at 14° from c": 2.69, "along b": 2.82}, "birefringence_at_long_wavelengths": 0.168, "birefringence_at_589_nm": 0.988, "abbe_number": null, "onset_of_direct_absorption_at_1_per_μm_eV": 1.46, "onset_above_band_gap_eV": 0.66, "onset_of_direct_absorption_at_10_per_μm_eV": 1.93, "direct_absorption_at_589_nm_per_μm": 4.7, "efficiency_of_an_ideal_solar_cell_0.5_μm_thick_by_direct_absorption_percent": 13.8}, "structure": {"cell": {"a": 9.618, "b": 2.882, "c": 8.766, "beta": 105.06}, "sites": [["Fe", "2a", 0, 0, 0], ["Fe", "2a", 0.1067, 0, 0.4028], ["Fe", "2a", 0.2171, 0, 0.826], ["Fe", "2a", 0.4116, 0, 0.5965], ["Fe", "2a", 0.8072, 0, 0.2221], ["O", "2a", 0.062, 0, 0.6267], ["O", "2a", 0.1435, 0, 0.1955], ["O", "2a", 0.369, 0, 0.0422], ["O", "2a", 0.4572, 0, 0.3697], ["O", "2a", 0.6069, 0, 0.9083], ["O", "2a", 0.7632, 0, 0.4692], ["O", "2a", 0.844, 0, 0.7705]], "relaxed_in": "r²SCAN+U (U = 2.5 eV on Fe)", "starting_structure": "a calculated one from the Materials Project"}, "ground_state": {"method": "r²SCAN+U", "program": "dft", "energy_above_hull_meV_per_atom": 126, "magnetic_order": "ferrimagnetic"}, "notes_on_the_results": {"notes": ["Every transition is moved up by 0.43 eV, which makes the least direct gap 1.34 eV, as in HSE06. The band gap in HSE06 is 0.79 eV, and without phonons nothing is absorbed between the two.", "The transition across r²SCAN+U's least direct gap, at a point near k = (0, 0.48, 0.5), is forbidden or nearly so: its Kane energy 2|p|²/m is under 0.01 eV. No transition at that point up to 3.0 eV higher has a mean Kane energy of 1 eV.", "Some polarisation reaches 1 per μm at 1.34 eV, and at 1.85 eV all of them do, a spread of 0.51 eV.", "Up to 8 eV, the mean ε₂, smoothed, has peaks of 2.1 at 2.0 eV and 7.0 at 4.4 eV.", "Light of 589 nm lies above the direct gap, so the index there is the real part of a complex one, which we haven't tested and which can change fast with the wavelength. The mean index doesn't rise from 656 nm to 486, where it is 3.06 and 2.95, so it has no Abbe number.", "The mean indices, the absorption, its onsets and the efficiency are from n and k averaged over the three principal polarisations, whose permittivities are the eigenvalues of the complex tensor. The electronic permittivity is the mean of those eigenvalues in the static limit, and so needn't be the mean index squared. At 589 nm the three polarisations have indices of 1.83, 2.69 and 2.82, and coefficients 4πk/λ of 9.4, 1.2 and 3.5 per μm. The onsets that are given for single polarisations are for linear ones, which needn't be these. Where the polarisations differ much, a real film or powder can be far from their mean, depending on its grains' size and orientation.", "Sunlight (AM1.5G) offers 54.9 mA/cm² above the band gap of 0.79 eV, of which a film 500 nm thick on a mirror, with no reflection at its front, absorbs 30.3. With only the radiative loss of a perfect absorber with that gap, a film's efficiency would be 13.8%. That counts only direct absorption. With so indirect a gap a real film also absorbs with a phonon's help, as silicon does, and could be far more efficient.", "The remaining notes are on the crystal's structure and ground state.", "The crystal's relaxation began in space group C2/m with 12 atoms in the primitive cell, and didn't keep that symmetry."]}, "run_times": {"this_property": ["HSE06 single point with band energies, 2 runs (12 atoms, 80 k-points, bands at 2 k-points, spin-polarised): 2.4 to 3.4 min each on 16 vCPUs (AMD EPYC).", "PBEsol+U single point, 2 runs (12 atoms, 25 k-points, spin-polarised): 8 to 14 s each on 4 vCPUs (AMD EPYC).", "PBEsol+U search for the lowest filling of the orbitals (12 atoms, 25 k-points, spin-polarised, light settings): 41 s on 4 vCPUs (Intel Xeon).", "r²SCAN+U single point with independent-particle optics, 2 runs (12 atoms, 960 k-points, spin-polarised): 1.9 min (1 k-point for the optics, 41 empty bands) and 15 min (55 empty bands) on 16 vCPUs.", "Together these used 6.2 vCPU-hours."]}}